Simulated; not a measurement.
{"material": "amorphous SiO₂/largely crystalline HfO₂ with an oxide layer of 75% Sn and 25% Sc", "family": "dipole layers between amorphous silica and largely crystalline hafnia", "design": {"dopant": "Sc", "codopant": "Sn", "share": 75}, "added_cations_1e14_per_cm2": {"Sc": 1.81, "Sn": 5.44}, "method": "Learned potentials made this structure. NEP89 quenched the two films, and PET-MAD relaxed them, and then, with every mass set to 25 u, melted the middle of the stack at 5000 K, held it at 3200 K for 4.5 ps, cooled it to 1400 K in 9 ps and then to 100 K, and relaxed it. r²SCAN at 500 eV (PAW, Γ point, dipole correction) then relaxed it for up to 12 steps, towards 0.12 eV/Å. Atoms tagged 0 stayed where the potentials put them, and those tagged 2 moved as one body. The undoped stacks' and crystalline oxides' values were calculated beforehand in the DFT code, with the same PAW files. A threshold shift is the vacuum step of a blank, which is the same stack with a layer of HfO₂, less this stack's.", "check_against_measurements": "This method missed its check: for six elements, differences between mean shifts were 0.32 V off, where 0.25 was allowed and predicting no change gives 0.44. That supports a large change's direction, and not its size. The other quantities are unchecked. Measured with Sc alone, in other stacks: −0.05 V for a whole film of its oxide, with fixed charge taken out (Adachi et al., ECS Transactions 11(4), 157, 2007). No measured shift was compared for Sn.", "limits": "There is no silicon channel, gate metal or fixed charge, and the layer was put at the interface by hand. The potentials have no explicit long-range electrostatics. PET-MAD's energies favour large dipoles more than r²SCAN's do, so it probably exaggerates differences between layers. The slab's free faces can set its gap. The melt's height is fixed by an assumed volume for each oxide, which the added thickness mostly repeats.", "note": "This is one small glass. Its step scatters from glass to glass by 0.6 to 1.2 V, depending on the layer, so only the mean of many is a prediction. A state's shares are as the DFT code divides it among the atoms, and another division would give other shares.", "zero_of_the_shifts": "The blank only adds HfO₂ to HfO₂, which should shift nothing, yet its vacuum step lies 0.26 ± 0.05 V from that of the stack with no layer, for an unknown cause. So the zero of these shifts is unsure by about that much, and those from the blank were mostly more negative than the measured ones. This layer's mean shift is negative from the blank and positive from the stack with no layer, so the calculation doesn't show which way it moves a threshold.", "threshold_shift_of_all_cells_V": {"mean": -0.063, "standard_error": 0.071, "cells": 120, "mean_from_the_stack_with_no_layer": 0.221}, "r2SCAN": {"vacuum_step_hafnia_less_silica_eV": -1.722, "slab_gap_eV": 2.26, "highest_filled_state_shares": {"Si": 0.0, "O": 0.96, "Hf": 0.04, "Sn": 0.0, "Sc": 0.0}, "lowest_empty_state_shares": {"Si": 0.01, "O": 0.55, "Hf": 0.03, "Sn": 0.39, "Sc": 0.01}, "threshold_shift_V": -0.361, "largest_force_left_eV_per_angstrom": 0.19, "dopants": {"Sc": {"effective_coordination_number": 4.57, "oxygen_bond_angstrom": 2.048, "share_of_its_oxygens_on_Si": 0.22, "share_of_its_oxygens_on_Hf": 0.67}, "Sn": {"effective_coordination_number": 4.75, "oxygen_bond_angstrom": 2.031, "share_of_its_oxygens_on_Si": 0.41, "share_of_its_oxygens_on_Hf": 0.55}}, "Si_O_Si_bridges": 43, "oxygens_on_one_Si": 10, "O_O_bonds": 0}, "structure_from_the_learned_potentials": {"cell_angstrom": [10.5, 10.5, 29.0], "elements": "Si Si Si O O Si O Si O O O O O Si O Si O Si O O O Si O O Si O O O O O Si Si Si O Si Si O Si O O O O Si O Si O O O O O Si Si O O O Si Si O O O Si O O Si O O O O O O O O Hf O O O Hf O O O O O O O O O O O Hf Hf O O O O Hf O Hf Hf Hf Hf Hf O O O O Hf O Hf O Hf Hf O O O O Hf O O Hf O Hf Hf Hf O O Hf Hf O Hf Hf O O O O Hf O O O O O O O O O O Sn O Sn Sn Sc O O O O O O Sc O O Sn O O O Sn O Sn O", "tags": "10000010011110101010001000001111110011000001101000111111111011110110100012221221221222211111122111212121121212221121112221122111221221211122122111111111111111111111111", "positions_angstrom": [[2.245, 1.124, 11.42], [4.351, 6.326, 8.832], [2.448, 8.462, 7.983], [2.838, 4.144, 6.143], [7.627, 9.33, 5.285], [5.653, 1.527, 7.732], [5.401, 0.501, 8.927], [7.677, 0.293, 5.979], [6.146, 0.677, 6.413], [8.752, 7.235, 12.567], [4.825, 8.876, 15.956], [3.41, 0.9, 10.378], [2.942, 9.881, 17.95], [7.079, 5.138, 6.085], [4.58, 9.058, 10.609], [1.261, 4.443, 6.393], [2.09, 4.022, 10.354], [0.442, 7.311, 6.334], [5.232, 9.811, 13.026], [1.574, 8.473, 6.599], [0.241, 3.421, 5.591], [9.214, 2.897, 5.908], [5.034, 7.198, 12.404], [8.537, 1.519, 5.249], [8.112, 7.9, 5.915], [5.745, 7.101, 8.673], [7.882, 7.853, 7.536], [10.353, 6.924, 7.784], [9.936, 4.074, 10.367], [0.878, 1.397, 10.588], [0.149, 7.504, 9.317], [9.851, 1.166, 11.09], [8.292, 7.674, 11.119], [0.727, 6.192, 10.038], [7.291, 6.694, 8.525], [4.309, 4.074, 6.821], [4.764, 2.087, 14.135], [5.508, 8.706, 11.914], [3.362, 9.729, 8.331], [4.557, 2.524, 7.134], [8.149, 4.062, 5.524], [8.451, 0.153, 7.397], [8.473, 1.536, 8.266], [9.53, 8.268, 10.202], [4.185, 10.241, 9.61], [7.405, 5.312, 7.677], [1.37, 8.544, 9.191], [3.285, 7.091, 7.897], [7.002, 2.208, 8.335], [9.685, 7.836, 5.481], [3.884, 2.705, 15.386], [9.785, 3.914, 12.022], [7.848, 6.502, 10.024], [2.371, 7.209, 12.591], [9.415, 2.329, 12.129], [0.616, 10.133, 13.163], [2.262, 3.915, 11.976], [8.948, 1.118, 9.761], [0.795, 4.248, 12.616], [4.376, 4.826, 8.256], [3.65, 6.448, 11.952], [3.768, 6.348, 10.334], [3.464, 4.896, 12.476], [0.781, 4.633, 9.613], [0.984, 4.418, 8.012], [2.622, 2.393, 12.33], [7.141, 4.901, 15.237], [9.368, 2.627, 7.506], [7.024, 8.682, 11.314], [7.318, 6.586, 5.351], [1.026, 5.926, 5.755], [5.529, 4.662, 5.896], [1.611, 9.712, 19.581], [3.928, 6.352, 21.929], [6.415, 1.106, 23.688], [3.928, 9.851, 21.93], [6.784, 2.991, 19.579], [6.457, 6.352, 21.731], [1.21, 6.348, 21.752], [5.27, 4.772, 19.994], [6.414, 4.603, 23.685], [3.616, 1.098, 23.749], [5.369, 2.847, 18.261], [8.855, 8.1, 23.751], [1.17, 4.598, 23.708], [6.415, 8.108, 23.681], [9.184, 2.845, 21.937], [7.411, 7.285, 17.808], [6.704, 9.88, 19.694], [3.335, 7.921, 17.288], [6.853, 7.352, 14.998], [0.048, 4.46, 20.033], [0.189, 9.717, 18.106], [6.457, 9.859, 21.727], [2.467, 6.349, 23.332], [0.138, 8.086, 20.113], [1.344, 6.227, 19.517], [6.918, 8.941, 16.526], [10.302, 1.097, 22.231], [9.312, 1.082, 18.482], [7.708, 9.85, 23.316], [2.553, 7.912, 19.33], [1.212, 9.85, 21.751], [5.285, 1.005, 20.127], [2.588, 4.562, 19.902], [2.466, 2.847, 23.331], [2.517, 5.974, 17.809], [10.299, 4.596, 22.234], [5.351, 8.141, 20.081], [7.708, 6.35, 23.318], [2.466, 9.849, 23.332], [9.184, 9.848, 21.935], [7.93, 8.078, 20.062], [10.242, 6.311, 18.19], [6.459, 2.848, 21.729], [1.518, 2.779, 19.653], [5.671, 10.06, 18.0], [7.815, 1.188, 19.91], [7.707, 2.846, 23.318], [3.615, 8.099, 23.748], [5.046, 4.601, 22.212], [3.952, 4.514, 18.347], [6.517, 6.561, 19.51], [1.212, 2.843, 21.749], [3.93, 2.85, 21.933], [9.243, 8.071, 18.497], [4.129, 1.034, 18.4], [4.122, 1.296, 16.3], [5.045, 8.103, 22.21], [5.047, 1.101, 22.211], [6.986, 0.044, 15.368], [1.171, 8.1, 23.709], [8.854, 4.596, 23.749], [3.496, 6.671, 15.324], [10.3, 8.099, 22.234], [7.767, 4.817, 19.361], [2.609, 1.001, 19.87], [8.11, 2.721, 17.942], [1.171, 1.101, 23.708], [8.857, 1.096, 23.75], [4.536, 4.093, 16.052], [9.185, 6.349, 21.939], [3.614, 4.601, 23.746], [8.14, 9.876, 18.162], [0.653, 0.594, 14.499], [7.738, 2.851, 15.678], [0.076, 1.078, 20.085], [8.55, 6.157, 14.24], [1.625, 7.092, 14.443], [9.442, 4.412, 18.201], [0.261, 2.723, 18.044], [2.308, 2.978, 15.244], [9.728, 0.959, 16.453], [9.057, 8.459, 16.262], [2.896, 2.778, 18.114], [10.46, 6.129, 14.842], [0.518, 2.503, 15.906], [8.68, 4.621, 12.917], [1.681, 8.329, 16.115], [5.107, 0.18, 14.795], [9.904, 10.374, 12.092], [5.06, 6.324, 17.635], [2.021, 10.33, 12.372], [5.416, 5.954, 15.607], [0.417, 8.717, 13.914], [0.075, 9.664, 15.937], [9.554, 3.827, 15.98]]}, "structure_after_r2SCAN": {"cell_angstrom": [10.5, 10.5, 29.0], "elements": "Si Si Si O O Si O Si O O O O O Si O Si O Si O O O Si O O Si O O O O O Si Si Si O Si Si O Si O O O O Si O Si O O O O O Si Si O O O Si Si O O O Si O O Si O O O O O O O O Hf O O O Hf O O O O O O O O O O O Hf Hf O O O O Hf O Hf Hf Hf Hf Hf O O O O Hf O Hf O Hf Hf O O O O Hf O O Hf O Hf Hf Hf O O Hf Hf O Hf Hf O O O O Hf O O O O O O O O O O Sn O Sn Sn Sc O O O O O O Sc O O Sn O O O Sn O Sn O", "tags": "10000010011110101010001000001111110011000001101000111111111011110110100012221221221222211111122111212121121212221121112221122111221221211122122111111111111111111111111", "positions_angstrom": [[2.284, 1.108, 11.321], [4.351, 6.326, 8.832], [2.448, 8.462, 7.983], [2.838, 4.144, 6.143], [7.627, 9.33, 5.285], [5.653, 1.527, 7.732], [5.461, 0.451, 8.9], [7.677, 0.293, 5.979], [6.146, 0.677, 6.413], [8.84, 7.261, 12.507], [5.154, 8.943, 15.454], [3.496, 0.952, 10.326], [3.016, 9.635, 17.743], [7.079, 5.138, 6.085], [4.566, 9.033, 10.558], [1.261, 4.443, 6.393], [2.113, 4.033, 10.332], [0.442, 7.311, 6.334], [5.445, 9.937, 12.825], [1.574, 8.473, 6.599], [0.241, 3.421, 5.591], [9.214, 2.897, 5.908], [5.035, 7.236, 12.392], [8.537, 1.519, 5.249], [8.112, 7.9, 5.915], [5.745, 7.101, 8.673], [7.882, 7.853, 7.536], [10.353, 6.924, 7.784], [9.96, 3.972, 10.296], [0.912, 1.334, 10.496], [0.164, 7.486, 9.301], [9.898, 1.119, 11.044], [8.336, 7.655, 11.052], [0.671, 6.165, 10.061], [7.291, 6.694, 8.525], [4.309, 4.074, 6.821], [4.803, 2.189, 13.989], [5.548, 8.701, 11.811], [3.362, 9.729, 8.331], [4.557, 2.524, 7.134], [8.149, 4.062, 5.524], [8.451, 0.153, 7.397], [8.473, 1.536, 8.266], [9.541, 8.287, 10.146], [4.219, 10.242, 9.571], [7.405, 5.312, 7.677], [1.4, 8.508, 9.214], [3.285, 7.091, 7.897], [7.002, 2.208, 8.335], [9.685, 7.836, 5.481], [3.747, 2.641, 15.173], [9.805, 3.853, 11.932], [7.886, 6.462, 10.005], [2.375, 7.173, 12.518], [9.529, 2.263, 12.139], [0.731, 10.008, 13.02], [2.265, 3.908, 11.945], [8.938, 1.113, 9.767], [0.786, 4.277, 12.553], [4.376, 4.826, 8.256], [3.685, 6.428, 11.926], [3.786, 6.316, 10.333], [3.476, 4.877, 12.485], [0.788, 4.62, 9.592], [0.984, 4.418, 8.012], [2.577, 2.366, 12.282], [6.976, 4.392, 15.208], [9.368, 2.627, 7.506], [7.054, 8.632, 11.229], [7.318, 6.586, 5.351], [1.026, 5.926, 5.755], [5.529, 4.662, 5.896], [1.631, 9.54, 19.354], [3.922, 6.167, 21.646], [6.409, 0.921, 23.406], [3.922, 9.667, 21.648], [6.704, 2.79, 19.311], [6.451, 6.168, 21.449], [1.204, 6.163, 21.47], [5.257, 4.54, 19.716], [6.408, 4.418, 23.403], [3.609, 0.913, 23.466], [5.373, 2.641, 17.904], [8.849, 7.915, 23.469], [1.163, 4.414, 23.426], [6.409, 7.924, 23.399], [9.178, 2.66, 21.654], [7.274, 7.286, 17.506], [6.7, 9.712, 19.428], [3.351, 7.657, 17.18], [6.934, 6.924, 14.782], [0.008, 4.281, 19.759], [0.215, 9.556, 17.847], [6.451, 9.674, 21.445], [2.46, 6.164, 23.049], [0.131, 7.912, 19.818], [1.307, 6.045, 19.29], [6.996, 8.863, 16.31], [10.296, 0.912, 21.949], [9.335, 0.918, 18.203], [7.702, 9.665, 23.034], [2.551, 7.702, 19.142], [1.205, 9.665, 21.468], [5.306, 0.862, 19.816], [2.538, 4.378, 19.642], [2.46, 2.663, 23.049], [2.471, 5.805, 17.579], [10.293, 4.412, 21.952], [5.342, 7.985, 19.764], [7.701, 6.165, 23.036], [2.46, 9.664, 23.05], [9.178, 9.663, 21.652], [7.938, 7.86, 19.766], [10.179, 6.127, 17.922], [6.453, 2.663, 21.446], [1.488, 2.586, 19.374], [5.713, 9.924, 17.697], [7.832, 1.062, 19.59], [7.701, 2.661, 23.035], [3.609, 7.914, 23.465], [5.04, 4.417, 21.93], [3.911, 4.32, 18.112], [6.481, 6.397, 19.26], [1.206, 2.658, 21.467], [3.924, 2.666, 21.65], [9.255, 7.911, 18.245], [4.106, 0.856, 18.112], [3.916, 1.154, 15.993], [5.039, 7.918, 21.928], [5.041, 0.917, 21.929], [6.971, 0.679, 15.309], [1.165, 7.916, 23.426], [8.847, 4.411, 23.467], [3.598, 6.623, 15.186], [10.294, 7.915, 21.951], [7.721, 4.632, 19.068], [2.619, 0.826, 19.589], [8.063, 2.562, 17.566], [1.165, 0.916, 23.426], [8.851, 0.911, 23.468], [4.326, 3.995, 15.932], [9.179, 6.164, 21.657], [3.608, 4.416, 23.464], [8.17, 9.718, 17.928], [0.845, 0.431, 14.391], [7.641, 2.537, 15.576], [0.096, 0.892, 19.784], [8.636, 6.025, 14.036], [1.649, 6.916, 14.326], [9.409, 4.276, 18.066], [0.189, 2.594, 17.731], [2.203, 2.941, 14.937], [9.663, 0.721, 16.176], [9.042, 8.35, 15.963], [2.864, 2.591, 17.859], [10.484, 5.956, 14.779], [0.471, 2.246, 15.543], [8.6, 4.597, 12.672], [1.706, 8.12, 15.994], [5.121, 0.259, 14.549], [9.976, 10.31, 12.035], [5.044, 6.136, 17.444], [2.118, 10.26, 12.229], [5.414, 5.679, 15.428], [0.496, 8.594, 13.781], [0.148, 9.479, 15.734], [9.392, 3.322, 15.201]]}, "run_times": ["melt and quench of 2 cells with the learned potential PET-MAD, 64 runs (167 atoms): 2,119 to 5,516 s each on 4 vCPUs (AMD EPYC, Intel Xeon).", "r²SCAN relaxation, 127 runs (167 atoms): 116 to 1,240 s each on 16 vCPUs (AMD EPYC, Intel Xeon).", "HSE06 single point, 4 runs (167 atoms): 439 to 842 s each on 16 vCPUs (AMD EPYC, Intel Xeon)."]}